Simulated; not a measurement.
{"formula": "Rb4GeSe4", "space_group": "P4_2/nmc", "property": "refractive index and optical absorption", "method": {"name": "r²SCAN+rVV10 by independent particles, moved to HSE06's gap, without excitons, local fields, phonons or spin–orbit coupling", "program": "dft", "known_error": "In our tests on 54 crystals with direct gaps over 1.2 eV, it missed the refractive index measured below the gap by 3% on average, while Abbe numbers were about a quarter too high, and absorption near the edge was often only half the measured."}, "notes": ["The onsets share the error of HSE06's gap. In our tests on 150 semiconductors to which it gave 1 to 4 eV, HSE06 missed the measured gap by 0.3 eV on average, and was up to about 1 eV too narrow in ionic ones.", "The remaining notes are on the crystal's structure and ground state.", "The gap in r²SCAN+rVV10 is typically 20 to 30% too narrow, by our tests."], "caution": "Some of these results are doubtful; see the notes after them.", "values": {"refractive_index_at_long_wavelengths": 1.98, "electronic_permittivity": 3.93, "refractive_index_at_589_nm": 2.08, "refractive_index_at_589_nm_by_polarisation": {"across c": 2.08, "along c": 2.06}, "birefringence_at_long_wavelengths": 0.02, "birefringence_at_589_nm": 0.023, "abbe_number": 12, "onset_of_direct_absorption_at_1_per_μm_eV": 3.16, "onset_above_band_gap_eV": 0.32, "onset_of_direct_absorption_at_10_per_μm_eV": 3.55, "direct_absorption_at_589_nm_per_μm": 0, "efficiency_of_an_ideal_solar_cell_0.5_μm_thick_by_direct_absorption_percent": 3.7}, "structure": {"origin_choice": 2, "cell": {"a": 9.482, "c": 7.13}, "sites": [["Rb", "8g", 0.25, 0.024, 0.5877], ["Ge", "2a", 0.75, 0.25, 0.75], ["Se", "8g", 0.25, 0.541, 0.0677]], "relaxed_in": "r²SCAN+rVV10", "starting_structure": "a calculated one from the Alexandria database"}, "ground_state": {"method": "r²SCAN+rVV10", "program": "dft", "energy_above_hull_meV_per_atom": 19, "magnetic_order": "none"}, "notes_on_the_results": {"notes": ["Every transition is moved up by 0.62 eV, which makes the least direct gap 2.85 eV, as in HSE06. That is also its band gap.", "The transition across r²SCAN+rVV10's least direct gap, at Γ, is weak: its Kane energy 2|p|²/m is 0.25 eV, as a mean over polarisations (0.38 across c and 0.00 along c). That is summed over the 2 transitions within about 0.03 eV of the lowest. The first transition at that point whose mean Kane energy is 1 eV or more lies 0.40 eV higher.", "Direct absorption that is under 1 per μm, but can still matter in a thick piece, begins at the least direct gap of 2.85 eV.", "Some polarisation reaches 1 per μm at 3.11 eV, and at 3.22 eV all of them do, a spread of 0.11 eV. By axis, it is first reached at 3.11 eV across c and 3.22 eV along c.", "Up to 10 eV, the mean ε₂, smoothed by 0.1 eV, has peaks of 2.5 at 3.8 eV, 9.9 at 6.1 eV and 3.9 at 7.7 eV.", "Sunlight (AM1.5G) offers 2.8 mA/cm² above the band gap of 2.85 eV, of which a film 500 nm thick on a mirror, with no reflection at its front, absorbs 1.6. With only the radiative loss of a perfect absorber with that gap, a film's efficiency would be 3.7%.", "Spin–orbit coupling, which is left out, narrows the band gap by 0.05 eV, and may move the onsets by as much.", "The remaining notes are on the crystal's structure and ground state.", "The crystal lies 19 meV per atom above another structure of this formula, one built by analogy with a form of K₄GeSe₄, in space group P-43n."]}, "run_times": {"this_property": ["HSE06 single point with band energies (18 atoms, 16 k-points, bands at 1 k-point): 51 s on 32 vCPUs (Intel Xeon).", "r²SCAN+rVV10 single point with independent-particle optics (18 atoms, 36 k-points, 223 bands, k·p interpolation between the k-points): 2.6 min on 4 vCPUs (Intel Xeon).", "r²SCAN+rVV10 single point with independent-particle optics (18 atoms, 36 k-points, 1 k-point for the optics, 37 empty bands): 75 s on 4 vCPUs (Intel Xeon).", "Together these used 43 vCPU-minutes."]}}